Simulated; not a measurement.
{"formula": "TmPt2", "space_group": "Fd-3m", "property": "optical response and colour of a metal", "method": {"name": "r²SCAN", "program": "our DFT code", "known_error": "In our tests on 21 metals, its reflectance near 633 nm missed the measured one by 4 percentage points in the median, but by 19 to 28 in copper, TiN and AuAl₂, and in an earlier test by 38 in VN."}, "notes": ["The spectrum is that of independent particles, without local fields or spin–orbit coupling. The free electrons' damping isn't calculated, but taken as 0.1 eV. The transitions between bands are smeared by 0.1 eV, and their lifetimes, which would smooth peaks and dips, are left out.", "A reflectance is a flat surface's at normal incidence, and the colour is that of its mirror reflection in daylight. They and ε are means over polarisations. The film is free-standing and has that mean ε, and the sunlight is AM1.5G. The sphere is far smaller than the wavelength, and a value for a range is a mean over photon energy. The dip is the lowest clear local minimum from 390 to 750 nm, and its place is only rough.", "The 4f electrons of Tm are held in the core, so every transition from or to them is missing.", "The lowest plasmon is taken as the first energy at which ε₁ rises through zero with an ε₂ under 2, or under 5 if that zero is sharp. The strongest peak of energy loss can lie far higher. Over 8 eV ε₁ often grazes zero, so the plasmon can be many eV wide, and another zero could have counted. Its energy hasn't been tested against measurement.", "The remaining notes are on the crystal's structure and ground state.", "Tm is calculated as trivalent, with its 4f electrons held in the core, so their moment and levels are left out. Its PAW file is pslibrary's, regenerated with an added f projector that was set by agreement with VASP.", "The ground state's values with spin–orbit coupling are our DFT code's without it, plus the changes that VASP finds in r²SCAN, since our DFT code can't add it with our PAW files that hold 4f electrons in the core."], "values": {"unscreened_plasma_energy_of_free_electrons_eV": 3.97, "lowest_plasmon_eV": 12.35, "interband_onset_eV": null, "reflectance_percent": {"450 nm": 67, "550 nm": 61, "633 nm": 47, "650 nm": 46}, "permittivity_at_633_nm": {"ε1": 16, "ε2": 18}, "dip_in_reflectance": {"wavelength_nm": 660, "reflectance_percent": 46}, "interband_ε2": {"0.5 eV": 49, "0.75 eV": 58, "1 eV": 32, "1.25 eV": 21, "1.5 eV": 17, "2 eV": 19, "3 eV": 13, "5 eV": 5.9}, "colour_CIELAB": {"L*": 81, "a*": -6, "b*": -7, "C*": 9}, "sunlight_absorbed_by_an_opaque_piece_percent": 42, "daylight_through_a_10_nm_film_percent": 12, "absorption_of_a_small_sphere_in_water_um2_per_um3": {"400 to 700 nm": 9.4, "700 to 1350 nm": 5.8}, "mean_interband_ε2_from_800_to_2500_nm": 36}, "structure": {"origin_choice": 2, "cell": {"a": 7.585}, "sites": [["Tm", "8a", 0.125, 0.125, 0.125], ["Pt", "16d", 0.5, 0.5, 0.5]], "relaxed_in": "r²SCAN", "starting_structure": "a measured one from the Crystallography Open Database"}, "ground_state": {"method": "r²SCAN", "program": "our DFT code", "energy_above_hull_meV_per_atom": 76, "magnetic_order_without_4f_moments": "none"}, "notes_on_the_results": {"notes": ["The mean ε₁ first rises through zero at 0.53 eV, but with an ε₂ of 63 that is too damped to count as a plasmon. The lowest zero that is sharp, or has little loss, is the plasmon at 12.35 eV.", "Up to 8 eV, the mean ε₂ of the transitions between bands has local peaks of 71 at 0.6 eV, 39 at 2.3 eV and 7.7 at 7.5 eV. It is already over 1 at 0.3 eV, the lowest energy that is looked at, so no onset is given. A clear window, in which it stays under 1 just above the plasmon, is looked for only where the plasmon lies under 5 eV.", "Between 0.5 and 5 eV, a small sphere of it in water absorbs with its most prominent peak at 1.48 eV, where its cross-section for each volume is 7.6 μm² per μm³ and ε is 3.9 + 18i. By 5 eV that cross-section has risen further, to 74. The sphere's plasmon needs ε₁ near −3.5 and a small ε₂."]}, "run_times": {"this_property": ["Our DFT code, r²SCAN single point with independent-particle optics (6 atoms, 8×8×8 k-mesh, 63 empty bands): 2.6 min on 4 vCPUs (AMD EPYC)."]}}